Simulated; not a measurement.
{"material": "amorphous SiO₂/largely crystalline HfO₂ with an oxide layer of 75% Zr and 25% Ce", "family": "dipole layers between amorphous silica and largely crystalline hafnia", "design": {"dopant": "Ce", "codopant": "Zr", "share": 75}, "added_cations_1e14_per_cm2": {"Ce": 1.81, "Zr": 5.44}, "method": "Learned potentials made this structure. NEP89 quenched the two films, and PET-MAD relaxed them, and then, with every mass set to 25 u, melted the middle of the stack at 5000 K, held it at 3200 K for 4.5 ps, cooled it to 1400 K in 9 ps and then to 100 K, and relaxed it. r²SCAN at 500 eV (PAW, Γ point, dipole correction) then relaxed it for up to 12 steps, towards 0.12 eV/Å. Atoms tagged 0 stayed where the potentials put them, and those tagged 2 moved as one body. The undoped stacks' and crystalline oxides' values were calculated beforehand in the DFT code, with the same PAW files. A threshold shift is the vacuum step of a blank, which is the same stack with a layer of HfO₂, less this stack's.", "check_against_measurements": "This method missed its check: for six elements, differences between mean shifts were 0.32 V off, where 0.25 was allowed and predicting no change gives 0.44. That supports a large change's direction, and not its size. The other quantities are unchecked. No measured shift was compared for Ce. No measured shift was compared for Zr.", "limits": "There is no silicon channel, gate metal or fixed charge, and the layer was put at the interface by hand. The potentials have no explicit long-range electrostatics. PET-MAD's energies favour large dipoles more than r²SCAN's do, so it probably exaggerates differences between layers. The slab's free faces can set its gap. The melt's height is fixed by an assumed volume for each oxide, which the added thickness mostly repeats.", "note": "This is one small glass. Its step scatters from glass to glass by 0.6 to 1.2 V, depending on the layer, so only the mean of many is a prediction. A state's shares are as the DFT code divides it among the atoms, and another division would give other shares.", "zero_of_the_shifts": "The blank only adds HfO₂ to HfO₂, which should shift nothing, yet its vacuum step lies 0.26 ± 0.05 V from that of the stack with no layer, for an unknown cause. So the zero of these shifts is unsure by about that much, and those from the blank were mostly more negative than the measured ones.", "threshold_shift_of_all_cells_V": {"mean": -0.289, "standard_error": 0.06, "cells": 124, "mean_from_the_stack_with_no_layer": -0.02}, "r2SCAN": {"vacuum_step_hafnia_less_silica_eV": -1.687, "slab_gap_eV": 1.036, "highest_filled_state_shares": {"O": 0.94, "Si": 0.0, "Hf": 0.06, "Zr": 0.0, "Ce": 0.0}, "lowest_empty_state_shares": {"O": 0.04, "Si": 0.0, "Hf": 0.0, "Zr": 0.0, "Ce": 0.96}, "threshold_shift_V": -0.257, "largest_force_left_eV_per_angstrom": 0.106, "dopants": {"Ce": {"effective_coordination_number": 5.47, "oxygen_bond_angstrom": 2.285, "share_of_its_oxygens_on_Si": 0.58, "share_of_its_oxygens_on_Hf": 0.33}, "Zr": {"effective_coordination_number": 4.68, "oxygen_bond_angstrom": 2.041, "share_of_its_oxygens_on_Si": 0.42, "share_of_its_oxygens_on_Hf": 0.38}}, "Si_O_Si_bridges": 40, "oxygens_on_one_Si": 16, "O_O_bonds": 0}, "structure_from_the_learned_potentials": {"cell_angstrom": [10.5, 10.5, 29.0], "elements": "O O O O O Si Si O Si Si Si Si O O O O O O Si O O O Si O Si Si O Si Si O O O O O O Si O O O O Si O O O O Si Si Si O O O Si Si Si O O O O O O O Si O O O Si O O Si Si O O Hf Hf O Hf Hf O Hf O O O O O Hf O O O O Hf O O Hf Hf Hf Hf Hf O Hf O O Hf Hf O O O O O O O O Hf O O Hf O Hf O O O O O Hf O O Hf O O O O O Hf O O O O Hf O Hf O O O Hf O O O O O O Zr O Zr O O Ce O O O O Ce O Zr O O Zr Zr Zr O", "tags": "111000101010110100111100010011000101110011101011010100111101110001110000212121122211121111122121111122212111222222222221211111122122211121121222111111111111111111111111", "positions_angstrom": [[7.465, 0.718, 9.688], [1.065, 8.123, 9.617], [7.249, 6.306, 12.398], [3.056, 2.138, 5.139], [9.836, 2.84, 7.432], [6.588, 8.017, 8.389], [3.954, 9.371, 16.499], [6.633, 6.939, 7.184], [2.638, 8.235, 9.136], [5.746, 5.693, 6.696], [0.762, 5.235, 12.503], [9.728, 3.36, 5.878], [9.511, 9.616, 10.239], [0.632, 3.611, 10.243], [7.892, 8.933, 8.234], [0.034, 1.567, 11.969], [4.562, 0.267, 6.306], [6.863, 2.815, 7.372], [3.71, 5.857, 12.5], [2.364, 4.953, 12.415], [5.068, 0.882, 10.798], [6.546, 7.238, 9.781], [1.737, 2.535, 5.973], [1.404, 1.349, 7.049], [3.181, 6.99, 6.552], [10.338, 5.0, 9.8], [0.522, 5.616, 8.381], [4.098, 9.515, 7.173], [0.207, 8.773, 10.907], [3.705, 10.128, 12.532], [2.936, 9.624, 8.325], [5.341, 8.984, 8.062], [10.031, 4.957, 6.003], [1.467, 9.414, 11.722], [1.696, 6.51, 6.151], [1.007, 2.107, 10.808], [0.31, 5.913, 11.094], [0.607, 8.616, 14.744], [3.284, 7.019, 8.187], [5.412, 4.876, 8.058], [3.902, 1.148, 11.924], [0.709, 1.276, 9.464], [3.134, 7.45, 12.741], [1.871, 3.975, 6.741], [10.446, 3.99, 13.054], [6.883, 3.196, 5.777], [10.141, 7.724, 13.755], [4.411, 1.808, 16.392], [3.531, 8.483, 6.05], [8.763, 7.494, 14.552], [0.426, 2.668, 5.017], [2.98, 8.848, 11.891], [5.512, 3.273, 8.172], [0.095, 1.511, 8.004], [8.71, 4.994, 9.864], [4.275, 5.698, 14.038], [4.82, 5.517, 11.413], [6.197, 5.407, 16.451], [6.562, 4.777, 5.648], [3.551, 8.341, 10.465], [2.359, 9.411, 16.681], [8.561, 10.168, 9.047], [9.449, 0.382, 7.907], [4.343, 6.039, 5.972], [8.344, 2.953, 5.169], [6.45, 1.683, 10.521], [5.875, 3.015, 9.705], [9.3, 6.966, 20.156], [0.892, 5.282, 6.843], [4.426, 1.811, 5.93], [4.299, 2.592, 7.353], [5.72, 2.302, 5.082], [7.526, 1.79, 23.553], [0.681, 2.652, 19.924], [2.273, 0.647, 23.972], [0.61, 8.104, 19.832], [4.025, 1.797, 23.553], [5.812, 1.63, 20.202], [9.222, 0.125, 18.572], [2.27, 5.901, 23.98], [0.522, 3.05, 21.974], [9.273, 8.34, 23.922], [7.599, 6.709, 18.355], [0.157, 9.171, 18.174], [4.06, 2.756, 19.832], [5.778, 0.647, 23.976], [4.555, 9.261, 18.037], [2.323, 6.867, 20.072], [2.366, 1.698, 19.797], [7.573, 2.796, 19.865], [9.247, 4.195, 20.316], [0.52, 5.576, 22.166], [4.021, 7.051, 23.55], [0.57, 10.12, 16.182], [9.274, 9.708, 22.444], [5.643, 5.51, 18.448], [7.489, 8.003, 19.935], [5.89, 4.205, 20.199], [9.326, 5.515, 18.731], [1.974, 5.093, 16.426], [9.271, 5.899, 23.983], [0.522, 1.793, 23.553], [5.774, 9.712, 22.447], [9.404, 1.654, 19.96], [5.773, 5.903, 23.98], [2.292, 9.339, 20.29], [7.196, 4.317, 14.253], [2.237, 4.195, 20.325], [7.525, 0.325, 22.155], [5.772, 3.089, 23.927], [9.274, 3.085, 23.936], [2.272, 9.714, 22.444], [2.27, 8.342, 23.916], [0.522, 8.302, 21.963], [7.524, 7.048, 23.552], [0.522, 0.329, 22.158], [9.272, 4.458, 22.461], [7.532, 3.048, 21.974], [5.769, 8.343, 23.922], [4.016, 4.186, 18.408], [4.024, 8.303, 21.964], [7.071, 2.417, 11.803], [2.292, 5.41, 18.625], [5.67, 6.945, 19.948], [0.55, 6.539, 18.373], [5.926, 0.216, 18.742], [4.598, 1.626, 18.026], [7.528, 8.297, 21.966], [4.022, 5.575, 22.167], [5.766, 9.449, 20.328], [4.026, 0.329, 22.16], [5.773, 4.463, 22.458], [2.275, 3.088, 23.928], [7.54, 1.352, 18.292], [0.573, 3.904, 18.304], [7.669, 4.059, 18.249], [0.521, 7.05, 23.55], [9.233, 9.496, 20.314], [3.923, 8.118, 19.778], [9.272, 0.642, 23.974], [8.999, 5.764, 16.606], [7.525, 5.575, 22.166], [2.27, 4.461, 22.456], [4.025, 3.05, 21.971], [0.617, 6.378, 13.695], [9.908, 8.141, 12.208], [5.687, 2.581, 15.757], [4.525, 2.053, 13.091], [6.624, 8.049, 15.832], [8.323, 7.953, 16.6], [9.09, 9.865, 16.393], [1.006, 2.888, 16.496], [0.676, 1.262, 14.981], [8.035, 1.564, 14.183], [2.499, 6.765, 15.355], [0.317, 1.293, 17.634], [3.882, 6.675, 18.1], [9.728, 3.32, 15.641], [4.582, 0.238, 15.89], [6.383, 6.503, 14.36], [7.523, 9.29, 18.342], [6.375, 2.526, 13.756], [2.926, 2.377, 16.16], [2.565, 1.836, 11.266], [7.877, 4.158, 16.192], [6.826, 5.556, 10.701], [9.849, 2.189, 13.732], [4.129, 8.097, 15.497]]}, "structure_after_r2SCAN": {"cell_angstrom": [10.5, 10.5, 29.0], "elements": "O O O O O Si Si O Si Si Si Si O O O O O O Si O O O Si O Si Si O Si Si O O O O O O Si O O O O Si O O O O Si Si Si O O O Si Si Si O O O O O O O Si O O O Si O O Si Si O O Hf Hf O Hf Hf O Hf O O O O O Hf O O O O Hf O O Hf Hf Hf Hf Hf O Hf O O Hf Hf O O O O O O O O Hf O O Hf O Hf O O O O O Hf O O Hf O O O O O Hf O O O O Hf O Hf O O O Hf O O O O O O Zr O Zr O O Ce O O O O Ce O Zr O O Zr Zr Zr O", "tags": "111000101010110100111100010011000101110011101011010100111101110001110000212121122211121111122121111122212111222222222221211111122122211121121222111111111111111111111111", "positions_angstrom": [[7.545, 0.722, 9.708], [1.126, 8.11, 9.622], [7.37, 6.546, 12.452], [3.056, 2.138, 5.139], [9.836, 2.84, 7.432], [6.588, 8.017, 8.389], [4.478, 9.308, 16.406], [6.633, 6.939, 7.184], [2.688, 8.238, 9.141], [5.746, 5.693, 6.696], [0.988, 5.238, 12.497], [9.728, 3.36, 5.878], [9.567, 9.59, 10.226], [0.78, 3.614, 10.229], [7.892, 8.933, 8.234], [0.235, 1.549, 11.962], [4.562, 0.267, 6.306], [6.863, 2.815, 7.372], [3.92, 5.887, 12.53], [2.59, 4.971, 12.436], [5.229, 0.818, 10.895], [6.592, 7.26, 9.795], [1.737, 2.535, 5.973], [1.404, 1.349, 7.049], [3.181, 6.99, 6.552], [10.467, 5.002, 9.834], [0.522, 5.616, 8.381], [4.098, 9.515, 7.173], [0.307, 8.804, 10.886], [3.787, 10.16, 12.586], [2.936, 9.624, 8.325], [5.341, 8.984, 8.062], [10.031, 4.957, 6.003], [1.581, 9.454, 11.683], [1.696, 6.51, 6.151], [1.171, 2.106, 10.774], [0.52, 5.911, 11.099], [0.93, 8.625, 14.683], [3.284, 7.019, 8.187], [5.412, 4.876, 8.058], [4.056, 1.181, 11.981], [0.752, 1.282, 9.454], [3.31, 7.49, 12.749], [1.871, 3.975, 6.741], [10.673, 3.987, 13.017], [6.883, 3.196, 5.777], [10.395, 7.745, 13.738], [4.821, 1.804, 16.35], [3.531, 8.483, 6.05], [9.025, 7.552, 14.542], [0.426, 2.668, 5.017], [3.093, 8.892, 11.881], [5.512, 3.273, 8.172], [0.095, 1.511, 8.004], [8.842, 5.026, 9.988], [4.484, 5.767, 14.065], [5.023, 5.503, 11.458], [6.71, 5.596, 16.422], [6.562, 4.777, 5.648], [3.631, 8.357, 10.454], [2.848, 9.13, 16.476], [8.591, 10.148, 9.049], [9.449, 0.382, 7.907], [4.343, 6.039, 5.972], [8.344, 2.953, 5.169], [6.531, 1.7, 10.515], [5.831, 2.943, 9.688], [9.889, 7.034, 20.075], [0.892, 5.282, 6.843], [4.426, 1.811, 5.93], [4.299, 2.592, 7.353], [5.72, 2.302, 5.082], [8.123, 1.864, 23.494], [1.254, 2.744, 19.88], [2.87, 0.72, 23.913], [1.194, 8.177, 19.772], [4.623, 1.871, 23.493], [6.377, 1.712, 20.122], [9.792, 0.206, 18.545], [2.868, 5.974, 23.921], [1.12, 3.124, 21.915], [9.87, 8.414, 23.863], [8.152, 6.767, 18.327], [0.763, 9.282, 18.128], [4.617, 2.809, 19.773], [6.375, 0.72, 23.917], [5.071, 9.315, 17.946], [2.896, 6.928, 20.031], [2.923, 1.767, 19.744], [8.147, 2.882, 19.785], [9.822, 4.277, 20.236], [1.118, 5.649, 22.106], [4.618, 7.124, 23.491], [1.091, 10.148, 16.143], [9.871, 9.782, 22.384], [6.217, 5.591, 18.451], [8.071, 8.069, 19.897], [6.493, 4.285, 20.144], [9.915, 5.592, 18.646], [2.495, 5.232, 16.355], [9.868, 5.972, 23.924], [1.12, 1.867, 23.494], [6.372, 9.785, 22.388], [9.985, 1.739, 19.902], [6.37, 5.976, 23.92], [2.887, 9.407, 20.221], [7.497, 4.462, 14.213], [2.813, 4.266, 20.255], [8.123, 0.399, 22.096], [6.37, 3.162, 23.868], [9.871, 3.159, 23.876], [2.87, 9.788, 22.385], [2.867, 8.415, 23.857], [1.12, 8.375, 21.904], [8.121, 7.121, 23.493], [1.12, 0.402, 22.098], [9.87, 4.531, 22.402], [8.13, 3.122, 21.915], [6.367, 8.416, 23.863], [4.602, 4.243, 18.355], [4.621, 8.376, 21.905], [7.193, 2.53, 11.724], [2.883, 5.487, 18.57], [6.253, 7.016, 19.935], [1.145, 6.623, 18.302], [6.483, 0.281, 18.682], [5.096, 1.622, 17.966], [8.125, 8.371, 21.907], [4.619, 5.648, 22.108], [6.338, 9.525, 20.261], [4.624, 0.402, 22.101], [6.37, 4.536, 22.398], [2.872, 3.161, 23.868], [8.101, 1.41, 18.256], [1.129, 3.976, 18.231], [8.229, 4.123, 18.132], [1.119, 7.123, 23.49], [9.829, 9.564, 20.26], [4.498, 8.182, 19.736], [9.869, 0.715, 23.914], [9.558, 5.892, 16.534], [8.122, 5.648, 22.107], [2.868, 4.534, 22.397], [4.622, 3.124, 21.911], [0.836, 6.382, 13.689], [10.082, 8.147, 12.207], [6.038, 2.62, 15.696], [4.726, 2.106, 13.114], [7.036, 8.299, 15.92], [8.756, 8.051, 16.586], [9.639, 9.919, 16.365], [1.451, 2.94, 16.433], [1.092, 1.287, 14.936], [8.297, 1.708, 14.126], [2.786, 6.923, 15.277], [0.862, 1.337, 17.561], [4.471, 6.739, 18.096], [10.149, 3.368, 15.603], [4.903, 0.246, 15.788], [6.587, 6.712, 14.454], [8.098, 9.36, 18.318], [6.632, 2.682, 13.703], [3.342, 2.401, 16.171], [2.738, 1.849, 11.234], [8.39, 4.339, 16.068], [7.004, 5.664, 10.809], [10.166, 2.177, 13.74], [4.698, 8.046, 15.381]]}, "run_times": ["melt and quench of 2 cells with the learned potential PET-MAD, 64 runs (168 atoms): 2,177 to 7,781 s each on 4 vCPUs (AMD EPYC, Intel Xeon).", "r²SCAN relaxation, 128 runs (168 atoms): 385 to 3,536 s each on 16 vCPUs (AMD EPYC, Intel Xeon).", "HSE06 single point, 4 runs (168 atoms): 550 to 2,776 s each on 16 vCPUs (AMD EPYC, Intel Xeon)."]}